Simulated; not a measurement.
{"formula": "Ac2MgCrO6", "space_group": "P2_1/c", "property": "effective masses", "method": {"name": "r²SCAN+U without spin–orbit coupling or phonons, as the bare bands' conductivity masses, averaged over each edge's carriers at 300 K", "program": "The DFT code and BoltzTraP2 26.3.1"}, "notes": ["A carrier's mass is the harmonic mean over directions.", "The distance to the next band is the least at one k-point, among the states within 0.1 eV of the edge.", "A density-of-states mass is that of one band with both spins which would hold as many carriers.", "The moments are held in their order, which a real crystal may have lost at 300 K. Another order, even of nearly the same energy, can halve or double a heavy mass.", "The calculated cell is nearly 2 copies of a smaller one. That folds the bands, so the next band can be the same one, brought from another wavevector.", "These masses can depend strongly on the U, and with the same U two codes differed by a quarter in one of our tests. Real carriers in such a crystal may hop as small polarons, which are left out.", "The remaining notes are on the crystal's structure and ground state.", "The crystal's structure is within 0.1 Å of space group C2/m.", "r²SCAN+U can choose the wrong magnetic order, or give one to a crystal that really has none."], "caution": "Some of these results are doubtful; see the notes after them.", "structure": {"cell": {"a": 5.623, "b": 5.596, "c": 9.628, "beta": 125.75}, "sites": [["Mg", "2a", 0, 0, 0], ["Cr", "2d", 0.5, 0, 0.5], ["Ac", "4e", 0.2513, 0.0004, 0.7501], ["O", "4e", 0.222, 0.0012, 0.2598], ["O", "4e", 0.2795, 0.7393, 0.0187], ["O", "4e", 0.2758, 0.2536, 0.021]], "relaxed_in": "r²SCAN+U (U = 1 eV on Cr)", "starting_structure": "a calculated one from the Alexandria database"}, "values": {"electron_mass_mₑ": 6.9, "electron_masses_by_direction_mₑ": {"at 26° from the normal to the ab plane": 4.3, "at 9° from [10−1]": 6.6, "along b": 21}, "electron_density_of_states_mass_mₑ": 6.2, "effective_density_of_conduction_states_at_300_K_per_cm3": 3.9e+20, "distance_to_the_next_conduction_band_of_its_spin_eV": 0.0, "distance_to_the_conduction_bottom_of_the_other_spin_eV": 1.47, "hole_mass_mₑ": 4.3, "hole_masses_by_direction_mₑ": {"along b": 3.0, "at 9° from a": 3.8, "at 9° from the normal to the ab plane": 11}, "hole_density_of_states_mass_mₑ": 7.0, "effective_density_of_valence_states_at_300_K_per_cm3": 4.7e+20, "distance_to_the_next_valence_band_of_its_spin_eV": 0.0, "distance_to_the_valence_top_of_the_other_spin_eV": 0.66}, "ground_state": {"method": "r²SCAN+U", "program": "dft", "energy_above_hull_meV_per_atom": 0, "magnetic_order": "ferromagnetic"}, "notes_on_the_results": {"notes": ["Two bands of one spin meet at the valence top, to within 5 meV.", "The gap of these bands, 0.84 eV, is well under HSE06's, 2.49, but HSE06 can overstate the gaps of such compounds, so either may be the nearer.", "The remaining notes are on the crystal's structure and ground state.", "In our tests on oxides of tetravalent or pentavalent Cr, so narrow a gap in r²SCAN with a U was typically a quarter of HSE06's. So it may be several times too narrow, though the only one that we could set against measurement was too wide."], "on_the_method": {"known_error": "We have no test on magnets or on bands as narrow as its electrons' and holes', whose masses depend strongly on the functional and the U, and whose real carriers often hop as small polarons."}}, "run_times": {"this_property": ["r²SCAN+U single point with band energies, 7 runs (20 atoms, 192 k-points, spin-polarised): from 1.7 min (bands at 83 k-points) to 4.0 min (bands at 266 k-points) on 16 vCPUs (Intel Xeon), summing to 20 min.", "BoltzTraP2, band interpolation and Boltzmann transport (20 atoms, 6 bands, 671 irreducible k-points): 31 s on 4 vCPUs (AMD EPYC).", "Together these used 5.3 vCPU-hours."]}}